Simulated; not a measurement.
{"formula": "Ti3Co2Al", "space_group": "P4/mmm", "property": "relaxed structure and formation energy", "method": {"name": "r²SCAN", "program": "dft", "known_error": "On magnetic metals in our tests, it missed measured formation enthalpies by 0.08 eV per atom and volumes by 2% on average. Its competing phases and elements may have used any of our builds. Put on one zero, their energies agreed within 0.13 meV per atom in nine of ten, but about one magnetic run in fifty ended in another state."}, "notes": ["The hull is built from a list of measured and predicted phases of these elements, in the same method. Most of those were relaxed by a learned potential and then loosely by DFT, which in a few left the potential's cell as it was.", "In our tests the cohesive energies of 22 transition metals missed by 0.4 eV per atom on average, and a compound carries its elements' errors in proportion.", "The states at the Fermi level are averaged over about 0.1 eV.", "A label such as Ti1 counts that element's sites, in the structure's order.", "The formation energy is relative to ω-Ti (lower in r²SCAN than its usual form), ferromagnetic fcc Co (lower in r²SCAN than its usual form) and fcc Al.", "Our list of phases has no other structure of this formula, so none was compared.", "r²SCAN puts the magnetic metals Cr, Fe and Co too low in energy beside many of their compounds, so one that has been made can seem unstable, most of all where that element is among its competing phases. In our tests, the formation energies of CoSb, Co₂P, Zr₂Co, HfCo₂, FeGe, FeSi and Cr₃Si lay about 0.1 to 0.2 eV per atom above measured ones, but those of Pt's alloys with Cr or Fe (CrPt₃, FePt, FePt₃ and Fe₃Pt) lay about as far below.", "r²SCAN can give a metal moments that are too large, or that the real one lacks, and can choose the wrong order."], "values": {"formation_energy_eV_per_atom": -0.388, "energy_above_hull_meV_per_atom": 48, "cohesive_energy_eV_per_atom": 4.9, "band_gap_eV": 0.0, "states_at_fermi_level_per_eV_per_atom": 0.56, "unenhanced_sommerfeld_coefficient_mJ_per_K2_per_mol_of_atoms": 1.33, "density_g_per_cm3": 5.59, "volume_Å3_per_atom": 14.27, "magnetic_order": "ferromagnetic", "kind_of_order_is_decided_in_this_method": true, "net_moment_μB_per_formula_unit": 2.81, "dimensions_of_bonding": 3, "is_polar": false, "nearest_neighbours_Å": {"Ti–Co": 2.58, "Ti–Al": 2.77}, "neighbours": {"Ti1": "8 Co at 2.60 Å and 6 Ti (2 at 2.95 and 4 at 3.01 Å)", "Ti2": "4 Co at 2.58 Å, 4 Al at 2.77 Å and 5 Ti (1 at 2.95 and 4 at 3.01 Å)", "Co": "8 Ti (4 at 2.58 and 4 at 2.60 Å) and 5 Co (1 at 2.99 and 4 at 3.01 Å)", "Al": "8 Ti at 2.77 Å and 4 Al at 3.01 Å"}, "shortest_distances_of_other_pairs_Å": {"Co–Al": 3.22}, "lowest_mixture_of_other_formulas": [{"formula": "Ti3Al", "space_group": "P6_3/mmc", "share_of_atoms": 0.333, "formation_energy_eV_per_atom": -0.296, "structure_is_from": "the Materials Project"}, {"formula": "TiCo", "space_group": "Pm-3m", "share_of_atoms": 0.333, "formation_energy_eV_per_atom": -0.408, "structure_is_from": "the Materials Project"}, {"formula": "Co2TiAl", "space_group": "Fm-3m", "share_of_atoms": 0.333, "formation_energy_eV_per_atom": -0.604, "structure_is_from": "the Materials Project"}], "energy_above_that_mixture_meV_per_atom": 48}, "structure": {"cell": {"a": 3.014, "c": 9.426}, "sites": [["Ti", "1a", 0, 0, 0], ["Ti", "2g", 0, 0, 0.313], ["Co", "2h", 0.5, 0.5, 0.1585], ["Al", "1d", 0.5, 0.5, 0.5]], "relaxed_in": "r²SCAN", "before_relaxation": {"source": "a guess, made by putting other elements into a known structure and scaling its cell", "space_group": "P4/mmm", "cell": {"a": 2.99, "c": 9.49}, "sites": [["Ti", "1a", 0, 0, 0], ["Ti", "2g", 0, 0, 0.2903], ["Co", "2h", 0.5, 0.5, 0.1576], ["Al", "1d", 0.5, 0.5, 0.5]]}}, "notes_on_the_results": {"notes": ["DFT reaches this structure both by itself and after a learned potential has taken the relaxation's first steps. No distortion of lower symmetry was looked for, except any that an order of spins or orbitals brings, so the crystal may be unstable against one."]}, "run_times": {"relaxation_and_ground_state": ["The learned potential PET-OMat, first guess at the structure, which DFT may not use (6 atoms): 7 s on 4 vCPUs (Intel Xeon).", "r²SCAN single point (6 atoms, 128 k-points, spin-polarised): 11 s on 4 vCPUs (AMD EPYC).", "r²SCAN relaxation, 5 runs (spin-polarised): from 9 s (6 atoms, 432 k-points, 5 steps) to 50 s (24 atoms, 108 k-points, 6 steps) on 16 vCPUs (AMD EPYC), summing to 2.3 min.", "r²SCAN relaxation (6 atoms, 243 k-points, spin-polarised, 5 steps): 14 s on 4 vCPUs (AMD EPYC).", "r²SCAN single point, 17 runs: from 6 s (6 atoms, 128 k-points, spin-polarised) to 30 s (12 atoms, 294 k-points, spin-polarised, light settings) on 4 vCPUs (AMD EPYC), summing to 4.3 min.", "r²SCAN single point, 8 runs (spin-polarised): from 10 s (12 atoms, 300 k-points, light settings) to 49 s (24 atoms, 256 k-points) on 16 vCPUs (AMD EPYC), summing to 2.8 min.", "r²SCAN single point with band energies (6 atoms, 1,024 k-points, bands at 247 k-points, spin-polarised): 10 s on 16 vCPUs (AMD EPYC).", "Together these used 1.7 vCPU-hours."]}}